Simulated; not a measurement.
{"formula": "RbLiFe2Cl8", "space_group": "C2/m", "property": "relaxed structure and formation energy", "method": {"name": "r²SCAN+U+rVV10 (U = 2.5 eV on Fe)", "program": "dft", "known_error": "On oxides and halides with a U in our tests, it missed measured formation enthalpies by 0.03 eV per atom and volumes by 2% on average. Its competing phases and elements may have used any of our builds. Put on one zero, their energies agreed within 0.13 meV per atom in nine of ten, but about one magnetic run in fifty ended in another state."}, "notes": ["A learned potential took the relaxation's first steps, and DFT finished it. No distortion of lower symmetry was looked for, except any that an order of spins or orbitals brings, so the crystal may be unstable against one.", "The hull is built from a list of measured and predicted phases of these elements, in the same method. Most of those were relaxed by a learned potential and then loosely by DFT, which in a few left the potential's cell as it was.", "The energies of the metals with a U, and of O₂, F₂ and Cl₂, each have a shift that is fitted to measured formation enthalpies.", "A label such as Cl1 counts that element's sites, in the structure's order.", "The formation energy is relative to bcc Rb, bcc Li, Fe's fitted energy and Cl₂'s fitted energy.", "Our list of phases has no other structure of this formula, so none was compared.", "Its gap is called direct or indirect in the zone of the magnetic cell, which is twice as large as the crystal's primitive cell and folds its bands.", "In our tests on five chlorides and bromides, the gap in r²SCAN with a U was up to 1.5 eV too narrow.", "r²SCAN+U+rVV10 can choose the wrong magnetic order, or give one to a crystal that really has none."], "values": {"formation_energy_eV_per_atom": -1.423, "energy_above_hull_meV_per_atom": 26, "band_gap_eV": 2.64, "gap_is_direct": false, "least_direct_gap_eV": 2.68, "density_g_per_cm3": 2.48, "volume_Å3_per_atom": 27.24, "magnetic_order": "antiferromagnetic", "kind_of_order_is_decided_in_this_method": true, "net_moment_μB_per_formula_unit": 0.0, "dimensions_of_bonding": 3, "is_polar": false, "nearest_neighbours_Å": {"Fe–Cl": 2.19, "Li–Cl": 2.49, "Rb–Cl": 3.28}, "neighbours": {"Rb": "10 Cl (4 at 3.28, 2 at 3.45 and 4 at 4.03 Å)", "Li": "6 Cl (2 at 2.49 and 4 at 2.59 Å) [LiCl₆ octahedron]", "Fe": "4 Cl (1 at 2.19, 1 at 2.21 and 2 at 2.22 Å) [FeCl₄ tetrahedron, angles 107 to 115°]", "Cl1": "1 Fe at 2.19 Å and 1 Li at 2.49 Å", "Cl2": "1 Fe at 2.21 Å and 3 Rb (1 at 3.45 and 2 at 4.03 Å)", "Cl3": "1 Fe at 2.22 Å, 1 Li at 2.59 Å and 1 Rb at 3.28 Å"}, "lowest_mixture_of_other_formulas": [{"formula": "RbFeCl4", "space_group": "P2_1/c", "share_of_atoms": 0.5, "formation_energy_eV_per_atom": -1.505, "structure_is_by_analogy": true}, {"formula": "FeCl3", "space_group": "R-3", "share_of_atoms": 0.333, "formation_energy_eV_per_atom": -1.054, "structure_is_from": "the Materials Project"}, {"formula": "LiCl", "space_group": "Fm-3m", "share_of_atoms": 0.167, "formation_energy_eV_per_atom": -2.07, "structure_is_from": "the Materials Project"}], "energy_above_that_mixture_meV_per_atom": 26}, "structure": {"cell": {"a": 10.13, "b": 7.153, "c": 9.167, "beta": 100.13}, "sites": [["Rb", "2a", 0, 0, 0], ["Li", "2c", 0, 0, 0.5], ["Fe", "4i", 0.3985, 0, 0.709], ["Cl", "4i", 0.2467, 0, 0.5063], ["Cl", "4i", 0.3196, 0, 0.9184], ["Cl", "8j", 0.0291, 0.2503, 0.7075]], "relaxed_in": "r²SCAN+U+rVV10 (U = 2.5 eV on Fe)", "before_relaxation": {"source": "a calculated one from the Alexandria database", "space_group": "C2/m", "cell": {"a": 10.789, "b": 7.23, "c": 9.611, "beta": 96.67}, "sites": [["Rb", "2a", 0, 0, 0], ["Li", "2c", 0, 0, 0.5], ["Fe", "4i", 0.3839, 0, 0.7097], ["Cl", "4i", 0.2407, 0, 0.5281], ["Cl", "4i", 0.3089, 0, 0.9136], ["Cl", "8j", 0.0046, 0.2509, 0.7018]]}}, "notes_on_the_results": {"notes": ["Through its 6 Cl, Li shares corners with 6 Fe. Through its 4 Cl, Fe shares corners with 3 Li. That count leaves out Rb.", "The RbFeCl₄ in the mixture lies 3 meV per atom below a measured form, which is in space group Pnma (COD 4030154).", "Occupations of the d shells' natural orbitals, out of 1 for each spin, with U = 2.5 eV on Fe: Fe, majority 1.00 × 5 and minority 0.24 × 2, 0.23, 0.13, 0.12."]}, "run_times": {"relaxation_and_ground_state": ["The learned potential PET-OMat, first guess at the structure, which DFT may not use (12 atoms): 9 s on 4 vCPUs (AMD EPYC).", "r²SCAN+U+rVV10 single point, 7 runs (12 atoms): from 15 s (30 k-points, light settings) to 29 s (30 k-points, spin-polarised) on 4 vCPUs (Intel Xeon), summing to 2.4 min.", "r²SCAN+U+rVV10 single point, 21 runs (spin-polarised): from 6 s (24 atoms, 16 k-points, light settings) to 45 s (24 atoms, 64 k-points) on 16 vCPUs, summing to 5.2 min.", "r²SCAN+U+rVV10 relaxation, 2 runs (12 atoms, 30 k-points, spin-polarised): 7 s (2 steps) and 8 s (6 steps) on 16 vCPUs.", "r²SCAN+U+rVV10 single point with band energies, 2 runs (24 atoms, 64 k-points, spin-polarised): 28 s (bands at 23 k-points) and 74 s (bands at 52 k-points) on 16 vCPUs.", "Together these used 2.1 vCPU-hours."]}}